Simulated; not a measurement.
{"formula": "PbCdIn2Br6", "space_group": "P4mm", "property": "effective masses", "method": {"name": "r²SCAN+rVV10 without spin–orbit coupling or phonons, as the bare bands' conductivity masses, averaged over each edge's carriers at 300 K", "program": "The DFT code and BoltzTraP2 26.3.1", "known_error": "Without spin–orbit coupling, masses in compounds of Tl, Pb, Bi, Po or At can be far off, and in our tests on two lead chalcogenides were about four times the measured ones or more."}, "notes": ["A carrier's mass is the harmonic mean over directions.", "The distance to the next band is the least at one k-point, among the states within 0.1 eV of the edge.", "Spin–orbit coupling on its heavy atoms can change the masses markedly.", "The remaining notes are on the crystal's structure and ground state.", "Without spin–orbit coupling, the gap in r²SCAN+rVV10 of a halide of Tl or Pb is typically about 10% too narrow.", "With spin–orbit coupling a gap in r²SCAN+rVV10 is usually too narrow, so it needn't be nearer the real one than the gap without."], "caution": "The crystal's structure or ground state is in some doubt; see the notes after the results.", "values": {"electron_mass_mₑ": 0.41, "electron_masses_by_direction_mₑ": {"in the ab plane": 0.29, "along c": 2.4}, "electron_density_of_states_mass_mₑ": 1.0, "effective_density_of_conduction_states_at_300_K_per_cm3": 2.6e+19, "conduction_bottom_at": "X", "distance_to_the_next_conduction_band_eV": 1.0, "hole_mass_mₑ": 0.95, "hole_masses_by_direction_mₑ": {"in the ab plane": 1.5, "along c": 0.54}, "hole_density_of_states_mass_mₑ": 1.0, "effective_density_of_valence_states_at_300_K_per_cm3": 2.7e+19, "valence_top_at": "A", "distance_to_the_next_valence_band_eV": 0.34}, "structure": {"cell": {"a": 7.766, "c": 6.037}, "sites": [["Pb", "1a", 0, 0, 0], ["Cd", "1b", 0.5, 0.5, 0.0137], ["In", "2c", 0.5, 0, 0.5806], ["Br", "1a", 0, 0, 0.4725], ["Br", "1b", 0.5, 0.5, 0.4379], ["Br", "4d", 0.2618, 0.2618, 0.8855]], "relaxed_in": "r²SCAN+rVV10", "starting_structure": "a calculated one from the Alexandria database"}, "ground_state": {"method": "r²SCAN+rVV10", "program": "dft", "energy_above_hull_meV_per_atom": 105, "magnetic_order": "none"}, "notes_on_the_results": {"notes": ["The remaining notes are on the crystal's structure and ground state.", "The crystal's strongest bonds, judged by their lengths, formed layers before its relaxation, and now form a three-dimensional network."]}, "run_times": {"this_property": ["r²SCAN+rVV10 single point with band energies (10 atoms, 36 k-points, bands at 26 k-points): 7 s on 4 vCPUs (AMD EPYC).", "r²SCAN+rVV10 single point with band energies, 5 runs (10 atoms, 36 k-points): from 11 s (bands at 320 k-points) to 22 s (bands at 250 k-points) on 16 vCPUs, summing to 81 s.", "BoltzTraP2, band interpolation and Boltzmann transport (10 atoms, 5 bands, 625 irreducible k-points): 9 s on 4 vCPUs (Intel Xeon).", "Together these used 23 vCPU-minutes."]}}